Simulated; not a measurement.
{"formula": "Rb2PtI2Cl4", "space_group": "I4/mmm", "property": "effective masses", "method": {"name": "r²SCAN+rVV10 without spin–orbit coupling or phonons, as the bare bands' conductivity masses, averaged over each edge's carriers at 300 K", "program": "The DFT code and BoltzTraP2 26.3.1", "known_error": "In our tests against HSE06 with spin–orbit coupling, r²SCAN's mean masses were 8% off for the electrons of 12 semiconductors and 13% off for the holes of nine, which were mostly too light."}, "notes": ["A carrier's mass is the harmonic mean over directions.", "The distance to the next band is the least at one k-point, among the states within 0.1 eV of the edge.", "Spin–orbit coupling on its heavy atoms can change the masses markedly.", "Spin–orbit coupling splits a degenerate valence top, and can make the holes' density-of-states mass lighter.", "Coordinates of k are in the reciprocal axes of the conventional cell.", "The remaining notes are on the crystal's structure and ground state.", "With spin–orbit coupling a gap in r²SCAN+rVV10 is usually too narrow, so it needn't be nearer the real one than the gap without."], "caution": "The crystal's structure or ground state is in some doubt; see the notes after the results.", "values": {"electron_mass_mₑ": 0.34, "electron_masses_by_direction_mₑ": {"in the ab plane": 0.83, "along c": 0.16}, "electron_density_of_states_mass_mₑ": 0.45, "effective_density_of_conduction_states_at_300_K_per_cm3": 7.6e+18, "conduction_bottom_at": "zone-boundary point k = (0, 0, 1)", "distance_to_the_next_conduction_band_eV": 1.08, "hole_mass_mₑ": 1.3, "hole_masses_by_direction_mₑ": {"in the ab plane": 1.8, "along c": 0.81}, "hole_density_of_states_mass_mₑ": 3.3, "effective_density_of_valence_states_at_300_K_per_cm3": 1.5e+20, "valence_top_at": "Γ", "distance_to_the_next_valence_band_eV": 0.0}, "structure": {"cell": {"a": 7.638, "c": 9.462}, "sites": [["Rb", "4d", 0, 0.5, 0.25], ["Pt", "2a", 0, 0, 0], ["I", "4e", 0, 0, 0.2831], ["Cl", "8h", 0.2163, 0.2163, 0]], "relaxed_in": "r²SCAN+rVV10", "starting_structure": "a calculated one, made by putting other elements into a structure from the Materials Project or the Crystallography Open Database and relaxing it with the learned potential PET-OMat"}, "ground_state": {"method": "r²SCAN+rVV10", "program": "dft", "energy_above_hull_meV_per_atom": 20, "magnetic_order": "none"}, "notes_on_the_results": {"notes": ["Two bands meet at the valence top, to within 5 meV.", "The remaining notes are on the crystal's structure and ground state.", "In our tests on compounds of Rh, Ir, Pd, Pt or Au with oxygen or a halogen, so narrow a gap in r²SCAN+rVV10 was typically 45 to 65% narrower than HSE06's, which may itself be too wide."]}, "run_times": {"this_property": ["r²SCAN+rVV10 single point with band energies (9 atoms, 5×5×5 k-mesh, bands at 27 k-points): 10 s on 4 vCPUs (AMD EPYC).", "r²SCAN+rVV10 single point with band energies, 5 runs (9 atoms, 5×5×5 k-mesh): from 7 s (bands at 157 k-points) to 25 s (bands at 320 k-points) on 16 vCPUs, summing to 74 s.", "BoltzTraP2, band interpolation and Boltzmann transport (9 atoms, 6 bands, 627 irreducible k-points): 19 s on 4 vCPUs (AMD EPYC).", "Together these used 22 vCPU-minutes."]}}